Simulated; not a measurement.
{"formula": "Sc3Ti", "space_group": "P6_3/mmc", "property": "relaxed structure and formation energy", "method": {"name": "r²SCAN", "program": "dft", "known_error": "On alloys and other crystals with few anions or none in our tests, it missed measured formation enthalpies by 0.05 eV per atom and volumes by 1.5% on average. Its competing phases and elements may have used any of our builds. Put on one zero, their energies agreed within 0.13 meV per atom in nine of ten, but about one magnetic run in fifty ended in another state."}, "notes": ["A learned potential took the relaxation's first steps, and DFT finished it. No distortion of lower symmetry was looked for, except any that an order of spins or orbitals brings, so the crystal may be unstable against one.", "The hull is built from a list of measured and predicted phases of these elements, in the same method. Most of those were relaxed by a learned potential and then loosely by DFT, which in a few left the potential's cell as it was.", "In our tests the cohesive energies of 22 transition metals missed by 0.4 eV per atom on average, and a compound carries its elements' errors in proportion.", "The states at the Fermi level are averaged over about 0.1 eV.", "The formation energy is relative to hcp Sc (ferromagnetic in r²SCAN, unlike the real metal; the moments lower that metal by about 40 meV per Sc atom) and ω-Ti (lower in r²SCAN than its usual form).", "Our list of phases has no other structure of this formula, so none was compared.", "r²SCAN can give a metal moments that are too large, or that the real one lacks, and can choose the wrong order."], "values": {"formation_energy_eV_per_atom": 0.08, "energy_above_hull_meV_per_atom": 80, "cohesive_energy_eV_per_atom": 4.11, "band_gap_eV": 0.0, "states_at_fermi_level_per_eV_per_atom": 1.19, "unenhanced_sommerfeld_coefficient_mJ_per_K2_per_mol_of_atoms": 2.81, "density_g_per_cm3": 3.31, "volume_Å3_per_atom": 22.95, "magnetic_order": "antiferromagnetic", "kind_of_order_is_decided_in_this_method": true, "net_moment_μB_per_formula_unit": 0.0, "dimensions_of_bonding": 3, "is_polar": false, "nearest_neighbours_Å": {"Sc–Ti": 3.13}, "neighbours": {"Sc": "4 Ti (2 at 3.13 and 2 at 3.23 Å) and 8 Sc (2 at 3.15, 4 at 3.18 and 2 at 3.31 Å) [anticuboctahedron]", "Ti": "12 Sc (6 at 3.13 and 6 at 3.23 Å) [anticuboctahedron]"}, "lowest_mixture_of_other_formulas": [{"formula": "Sc", "share_of_atoms": 0.75}, {"formula": "Ti", "share_of_atoms": 0.25}], "energy_above_that_mixture_meV_per_atom": 80}, "structure": {"cell": {"a": 6.456, "c": 5.087}, "sites": [["Sc", "6h", 0.8292, 0.6584, 0.25], ["Ti", "2c", "1/3", "2/3", 0.25]], "relaxed_in": "r²SCAN", "before_relaxation": {"source": "a calculated one from the Open Quantum Materials Database", "space_group": "P6_3/mmc", "cell": {"a": 6.366, "c": 4.974}, "sites": [["Sc", "6h", 0.8295, 0.659, 0.25], ["Ti", "2c", "1/3", "2/3", 0.25]]}}, "notes_on_the_results": {"notes": ["The relaxed crystal is itself among the listed phases, one from OQMD."]}, "run_times": {"relaxation_and_ground_state": ["The learned potential PET-MAD, first guess at the structure, which DFT may not use (8 atoms): 13 s on 4 vCPUs (AMD EPYC).", "r²SCAN single point, 6 runs (8 atoms): from 9 s (288 k-points, light settings) to 55 s (640 k-points, spin-polarised) on 4 vCPUs (AMD EPYC), summing to 2.5 min.", "r²SCAN single point, 4 runs (16 atoms, 144 k-points, spin-polarised, light settings): 12 to 34 s each on 16 vCPUs (AMD EPYC), summing to 75 s.", "r²SCAN relaxation, 2 runs (8 atoms, 288 k-points, spin-polarised): 15 s (5 steps) and 16 s (6 steps) on 16 vCPUs (AMD EPYC).", "r²SCAN single point with band energies (8 atoms, 640 k-points, bands at 116 k-points, spin-polarised): 24 s on 16 vCPUs (AMD EPYC).", "Together these used 45 vCPU-minutes."]}}